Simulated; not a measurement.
{"formula": "ZrB2", "space_group": "P6/mmm", "property": "the elastic constants, and the bulk, shear and Young's moduli", "method": {"name": "small strains, starting from the crystal as relaxed in BEEF-vdW", "program": "VASP 6.6.1", "run_in": "BEEF-vdW", "as_run": ["VASP strained the relaxed crystal, in BEEF-vdW."], "in_general": "The cell is strained slightly along each independent direction, its atoms are relaxed, and the elastic constants are read from the stresses, in the ground state's own method and magnetic order. The moduli are Hill's means for a dense polycrystal at 0 K. They say how a perfect crystal gives at first, and nothing of when it yields or breaks. Our DFT code, VASP or ABINIT gives the forces and stresses, and our own scripts fit the constants to them. Outside our DFT code they also relax the atoms, and they correct VASP's stress for its cutoff."}, "notes": ["VASP strained the relaxed crystal, in BEEF-vdW."], "structure": {"cell": {"a": 3.171, "c": 3.544}, "sites": [["Zr", "1a", 0, 0, 0], ["B", "2d", "1/3", "2/3", 0.5]], "relaxed_in": "BEEF-vdW", "starting_structure": "a measured one from the Crystallography Open Database"}, "values": {"bulk_modulus_in_GPa": 240, "shear_modulus_in_GPa": 233, "Young's_modulus_in_GPa": 528}, "notes_on_the_results": {"notes": ["Elastic constants in GPa (atoms relaxed under strains of about 2%, x along a and y in the plane of a and b): C₁₁ = 565, C₁₂ = 56.8, C₁₃ = 124, C₃₃ = 431, C₄₄ = 255.", "A polycrystal, by Hill's mean: bulk modulus 240 GPa, shear modulus 233 GPa, Young's modulus 528 GPa, Poisson's ratio 0.13."]}, "run_times": {"this_calculation": ["The learned potential PET-OMat, finite-difference Hessian to precondition DFT's relaxation, 4 runs (3 atoms): 1 to 12 s each on 4 vCPUs (AMD EPYC), summing to 25 s.", "VASP, BEEF-vdW relaxation in a fixed cell for the elastic constants, 4 runs (3 atoms, 11,109 k-points): from 72 s (1 step) to 5.2 min (2 steps) on 16 vCPUs (AMD EPYC), summing to 11 min.", "Together these used 3.0 vCPU-hours."]}}